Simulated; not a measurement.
{"formula": "Rb2MoO2F4", "space_group": "Ama2", "property": "point defect", "of": {"defect": "Ba on Rb's site", "site": ["Rb", "4b", 0.25, 0.2282, 0.4877]}, "method": {"name": "r²SCAN supercell at one k-point, searched from several starting structures in PBEsol, corrected for its size, and set against HSE06's band edges", "program": "VASP 6.6.1, with our DFT code for the band edges and the permittivity, and pydefect 0.10.1 for the correction"}, "notes": ["Charges from +1 to −1 were calculated, in a supercell of 72 atoms whose images lie 10.4 Å apart. There, at one mean-value k-point, away from Γ, VASP relaxed eleven defect structures with PBEsol, and then, with r²SCAN, the best at each charge that the defect held. A relaxation stops, often at its first step in the second functional, once it is predicted to gain under 4 meV more in the first or 8 meV in the second, and that gain is counted. One that runs out of steps may have up to 50 meV left. The size correction (after Kumagai and Oba) uses a static permittivity of 6.1 to 7.8 by axis. Of two sites it is on the one that is lowest at a charge of +1, by 0.16 eV in PBEsol. Its other charges were started only there, and on another site its levels may differ.", "Only the nearest neighbours are listed, so longer bonds may be left out.", "The remaining notes are on the crystal's structure and ground state.", "In a wide-gap oxide of Ti, V, Nb, Ta, Mo or W, the gap in r²SCAN is typically 0 to 15% below the measured edge of absorption, by our tests."], "caution": "Some of these results are doubtful; see the notes after them.", "values": {"stable_charges": null, "transition_levels": null, "formation_energy_with_fermi_level_at_valence_band_top_eV": null, "formation_energy_with_fermi_level_in_mid_gap_eV": null}, "structure": {"cell": {"a": 7.06, "b": 14.106, "c": 6.044}, "sites": [["Rb", "4b", 0.25, 0.0475, 0], ["Rb", "4b", 0.25, 0.2282, 0.4877], ["Mo", "4b", 0.25, 0.385, 0.0106], ["O", "8c", 0.0619, 0.3839, 0.1918], ["F", "4b", 0.25, 0.018, 0.458], ["F", "4b", 0.25, 0.2475, 0.974], ["F", "8c", 0.0694, 0.378, 0.7449]], "relaxed_in": "r²SCAN", "starting_structure": "a calculated one from the Materials Project"}, "ground_state": {"method": "r²SCAN", "program": "our DFT code", "energy_above_hull_meV_per_atom": 0, "magnetic_order": "none"}, "notes_on_the_results": {"notes": ["The band edges are HSE06's, by our DFT code, 5.1 eV apart. Aligned by the mean electrostatic potential, HSE06's valence-band top lies 0.81 eV below r²SCAN's, and its conduction-band bottom 0.44 eV above r²SCAN's, whose gap is 3.86 eV with the supercell's settings. Unless it is said below, a deep level stays put while those edges move, so its depth changes by that edge's shift.", "The defect's levels aren't settled, since at a charge of −1 a run didn't finish or didn't settle.", "The study goes on without counting those runs of the defect, so none of the numbers below is settled. As the Fermi level rises through the gap, the defect's charge goes from +1 to 0. (+1/0) lies 3.22 eV above the valence-band top and 1.89 eV below the conduction-band bottom: its electron traps itself on a single Mo (one with 4 F and 2 O neighbours). That comes from the closed shell's own orbital, counted from the band edge, which avoids the self-interaction that spreads such a carrier. This level moves with that edge, so HSE06's shift is no part of its depth. A missing state could only deepen the donor level.", "At a charge of +1, it has 9 F at 2.78 to 3.65 Å and 4 O at 2.85 to 3.08 Å, where Rb had 9 F at 2.92 to 3.55 Å and 4 O at 2.98 to 3.13 Å. At a charge of 0 the defect has the trapped electron. 72% of its orbital is on one Mo, with 16% in all on two O nearby. The Mo's 2 bonds to O, of 1.72 Å, lengthen by 0.04 Å, and its 4 bonds to F, of 1.90 to 2.04 Å, lengthen by 0.08 Å.", "Formation energy, not settled: −0.75 eV with the Fermi level in mid-gap (−3.30 eV at the valence-band top and −0.08 eV at the conduction-band bottom), under the conditions of growth that favour the defect most, with chemical potentials, counted from the elements at 0 K, of −6.44 eV for Ba and −3.26 eV for Rb, in equilibrium with solid RbMoO₂F₃ from OQMD, solid BaF₂ from the Materials Project and solid Rb₃Mo₂O₄F₅ (structure by analogy). Where the energy is below zero, the defect would form until it had moved the Fermi level.", "At a charge of 0 the defect can capture a hole from the valence-band top, which frees 3.22 eV. Its luminescence isn't settled, since its levels aren't, so these numbers are only for information. The atoms then move, by 4.1 amu^½ Å in mass-weighted distance, and give 1.18 eV to phonons, so the emission peaks at 2.04 eV. Of that relaxation, 0.47 eV is the correction for the cell's size, mostly for the ions' polarisation beyond it. The motion and its forces are only those within the cell. By the forces that set off that motion, the phonons' mean energy is 63 meV, and so the Huang–Rhys factor is 19. That makes the band 0.64 eV wide at half its height in the cold, and 0.70 eV at 300 K. The two states' parabolas cross 0.88 eV up, which is the classical barrier to capture without light. Any error in HSE06's gap passes into these energies.", "At a charge of −1 at least one starting structure didn't settle, or rearranged the whole cell, and is left out. At a charge of −1 the extra electrons spread widely from each of the search's usual starting structures that settled in PBEsol, whose conduction band lies too low. A DX centre isn't ruled out.", "Another form of this crystal is 1 meV per atom lower, so this one may be unstable to a distortion that this supercell can't hold."], "on_the_method": {"known_error": "Twenty donors' levels were 0.15 eV from measured ones on average, but the seven deeper than 0.1 eV were 0.4 off and the worst 1.4; formation energies were 0.5 eV off for Schottky and Frenkel pairs, nearly all in halides, and a like calculation of neutral oxygen vacancies was 0.8 eV off."}}, "run_times": {"this_property": ["Our DFT code, r²SCAN single point (18 atoms, 36 k-points): 19 s on 4 vCPUs (Intel Xeon).", "Our DFT code, HSE06 single point with band energies (18 atoms, 3×3×3 k-mesh, bands at 2 k-points): 37 s on 16 vCPUs (AMD EPYC).", "Our DFT code, r²SCAN single point with band energies (18 atoms, 72 k-points, bands at 4 k-points): 32 s on 4 vCPUs (Intel Xeon).", "Our DFT code, r²SCAN DFPT Γ-point phonons, permittivity and Born charges with their ground state (18 atoms, 36 k-points, further k-points of its own for the field's response): 31 s on 16 vCPUs (AMD EPYC).", "pydefect, finite-size charge corrections, 18 runs: 2 to 4 s each on 4 vCPUs, summing to 49 s.", "Its runs, timed or not, include those on the perfect crystal, and any on an element, but not those behind its hull of competing phases."]}}